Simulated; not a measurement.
{"formula": "NH4Ge3O4(BO4)", "space_group": "P-1", "property": "elastic stiffness", "method": {"name": "r²SCAN, from the stresses under strains of about 1% with the atoms relaxed, at 0 K", "program": "dft", "known_error": "In our tests of r²SCAN on semiconductors and insulators without moments, the bulk modulus was typically 6% from the measured one (167 crystals), and the shear modulus 4%, mostly too high (57)."}, "notes": ["The constants are the independent ones, in Voigt's notation, with x along a and y in the plane of a and b.", "The first three moduli are a polycrystal's, as Hill's means of Reuss's and Voigt's bounds, and they give the sound speeds and the Debye temperature. The hydrostatic bulk modulus is a single crystal's, in the limit of zero pressure. The minimum conductivity is Cahill's estimate of what vibrations alone would carry in the same solid fully disordered, at high temperature, and isn't the crystal's.", "An elastically stable crystal can still have unstable vibrations.", "The remaining notes are on the crystal's structure and ground state.", "The gap in r²SCAN is typically 20 to 30% too narrow, by our tests."], "caution": "Some of these results are doubtful; see the notes after them.", "structure": {"cell": {"a": 7.08, "b": 7.409, "c": 7.672, "alpha": 101.88, "beta": 103.1, "gamma": 105.56}, "sites": [["N", "2i", 0.1933, 0.3372, 0.3302], ["H", "2i", 0.036, 0.2681, 0.289], ["H", "2i", 0.2482, 0.3138, 0.2174], ["H", "2i", 0.2251, 0.4848, 0.3892], ["H", "2i", 0.2605, 0.2769, 0.4246], ["Ge", "2i", 0.2251, 0.215, 0.8007], ["Ge", "2i", 0.2478, 0.8446, 0.2657], ["Ge", "2i", 0.3415, 0.6668, 0.897], ["B", "2i", 0.3426, 0.8977, 0.6442], ["O", "2i", 0.019, 0.8942, 0.1845], ["O", "2i", 0.2418, 0.4327, 0.7372], ["O", "2i", 0.2476, 0.6503, 0.0874], ["O", "2i", 0.2504, 0.8178, 0.7798], ["O", "2i", 0.2547, 0.7523, 0.458], ["O", "2i", 0.2891, 0.0746, 0.629], ["O", "2i", 0.3897, 0.2765, 0.0294], ["O", "2i", 0.4361, 0.0604, 0.2916]], "relaxed_in": "r²SCAN", "starting_structure": "a measured one from the Crystallography Open Database"}, "values": {"bulk_modulus_GPa": 52.9, "shear_modulus_GPa": 23.5, "young_modulus_GPa": 61.4, "poisson_ratio": 0.31, "elastically_stable": true, "elastic_constants_GPa": {"C11": 144, "C12": 25.8, "C13": 42.1, "C22": 89.7, "C23": 35.0, "C33": 97.2, "C44": 17.5, "C55": 30.7, "C66": 21.8, "C14": 14.8, "C15": 4.8, "C16": 6.3, "C24": 19.1, "C25": -7.4, "C26": -11.5, "C34": 0.6, "C35": -21.4, "C36": -2.3, "C45": -2.9, "C46": -2.0, "C56": 9.0}, "density_g_per_cm3": 3.44, "hydrostatic_bulk_modulus_GPa": 46.2, "bulk_modulus_bounds_GPa": [46.2, 59.6], "shear_modulus_bounds_GPa": [17.8, 29.2], "universal_anisotropy_index": 3.5, "bulk_over_shear_modulus": 2.25, "young_moduli_along_x_y_z_GPa": [102, 51.2, 52.6], "linear_compressibilities_along_x_y_z_per_TPa": [4.92, 12.1, 4.64], "longitudinal_sound_speed_km_per_s": 4.95, "transverse_sound_speed_km_per_s": 2.61, "mean_sound_speed_km_per_s": 2.92, "debye_temperature_K": 396, "minimum_lattice_thermal_conductivity_W_per_m_K": 1.2}, "ground_state": {"method": "r²SCAN", "program": "dft", "energy_above_hull_meV_per_atom": 7, "magnetic_order": "none"}, "notes_on_the_results": {"notes": ["The crystal is so anisotropic that its polycrystal's shear modulus, and what follows from that, is only a rough guide."]}, "run_times": {"this_property": ["r²SCAN relaxation in a fixed cell for the elastic constants, 13 runs (34 atoms, 60 k-points): from 14 s (1 step) to 34 s (6 steps) on 16 vCPUs (AMD EPYC), summing to 6.1 min."]}}